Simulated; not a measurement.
{"formula": "Na4BaCl6", "space_group": "Cmcm", "property": "effective masses", "method": {"name": "r²SCAN+rVV10 without spin–orbit coupling or phonons, as the bare bands' conductivity masses, averaged over each edge's carriers at 300 K", "program": "The DFT code and BoltzTraP2 26.3.1", "known_error": "We have no test on bands as narrow as its holes', whose masses depend strongly on the functional, and whose real carriers often hop as small polarons, while in our tests the electrons' masses of 12 semiconductors were 8% off HSE06's."}, "notes": ["A carrier's mass is the harmonic mean over directions.", "The distance to the next band is the least at one k-point, among the states within 0.1 eV of the edge.", "Values are capped at 50 mₑ. A heavier mass is only rough, and the interpolation's noise can make it far too light.", "Coordinates of k are in the reciprocal axes of the conventional cell.", "The remaining notes are on the crystal's structure and ground state.", "The gap of a halide in r²SCAN+rVV10 is typically 25 to 35% too narrow, by our tests."], "structure": {"cell": {"a": 4.11, "b": 12.908, "c": 19.952}, "sites": [["Na", "8f", 0, 0.0937, 0.1232], ["Na", "8f", 0, 0.3612, 0.0385], ["Ba", "4c", 0, 0.8391, 0.25], ["Cl", "4a", 0, 0, 0], ["Cl", "4c", 0, 0.166, 0.25], ["Cl", "8f", 0, 0.2685, 0.5881], ["Cl", "8f", 0, 0.4541, 0.1598]], "relaxed_in": "r²SCAN+rVV10", "starting_structure": "a calculated one from the Alexandria database"}, "values": {"electron_mass_mₑ": 1.0, "electron_masses_by_direction_mₑ": {"along a": 0.51, "along b": 0.98, "along c": "over 50"}, "electron_density_of_states_mass_mₑ": 2.0, "effective_density_of_conduction_states_at_300_K_per_cm3": 7.1e+19, "conduction_bottom_at": "zone-boundary point k = (0, 1, 0)", "distance_to_the_next_conduction_band_eV": 0.0, "hole_mass_mₑ": 4.1, "hole_masses_by_direction_mₑ": {"along b": 3.1, "along a": 4.4, "along c": 5.4}, "hole_density_of_states_mass_mₑ": 4.1, "effective_density_of_valence_states_at_300_K_per_cm3": 2.1e+20, "valence_top_at": "Γ", "distance_to_the_next_valence_band_eV": 0.0}, "ground_state": {"method": "r²SCAN+rVV10", "program": "dft", "energy_above_hull_meV_per_atom": 28, "magnetic_order": "none"}, "notes_on_the_results": {"notes": ["Electrons, whose edge lies at the zone-boundary point k = (0, 1, 0): 0.51 mₑ along a, 0.98 along b and 1100 along c, with a harmonic mean of 1.00. Their density-of-states mass, with all bands and valleys, is 2.00 mₑ. Two bands meet at the edge, to within 5 meV."]}, "run_times": {"this_property": ["r²SCAN+rVV10 single point with band energies, 6 runs (22 atoms, 24 k-points): from 8 s (bands at 32 k-points) to 42 s (bands at 320 k-points) on 16 vCPUs, summing to 2.1 min.", "BoltzTraP2, band interpolation and Boltzmann transport (22 atoms, 16 bands, 316 irreducible k-points): 18 s on 4 vCPUs (AMD EPYC).", "Together these used 36 vCPU-minutes."]}}